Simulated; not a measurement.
{"formula": "Y3Sc2Cu3", "space_group": "Immm", "property": "optical response and colour of a metal", "method": {"name": "r²SCAN", "program": "dft", "known_error": "In our tests on 21 metals, its reflectance near 633 nm missed the measured one by 4 percentage points in the median, but by 19 to 28 in copper, TiN and AuAl₂, and in an earlier test by 38 in VN."}, "notes": ["The spectrum is that of independent particles, without local fields or spin–orbit coupling. The free electrons' damping isn't calculated, but taken as 0.1 eV. The transitions between bands are smeared by 0.1 eV, and their lifetimes, which would smooth peaks and dips, are left out.", "A reflectance is a flat surface's at normal incidence, and the colour is that of its mirror reflection in daylight. They and ε are means over polarisations. The film is free-standing and has that mean ε, and the sunlight is AM1.5G. The sphere is far smaller than the wavelength, and a value for a range is a mean over photon energy.", "r²SCAN puts the filled d bands of Cu too high, so any transitions from them begin too low, in a true metal by some tenths of an eV.", "The lowest plasmon is taken as the first energy at which ε₁ rises through zero with an ε₂ under 2, or under 5 if that zero is sharp. The strongest peak of energy loss can lie far higher. Over 8 eV ε₁ often grazes zero, so the plasmon can be many eV wide, and another zero could have counted. Its energy hasn't been tested against measurement."], "values": {"unscreened_plasma_energy_of_free_electrons_eV": 3.41, "least_unscreened_plasma_energy_over_polarisations_eV": 2.64, "polarisation_of_plasmon_and_onset": "along a", "lowest_plasmon_eV": 12.19, "interband_onset_eV": null, "reflectance_percent": {"450 nm": 42, "550 nm": 48, "633 nm": 52, "650 nm": 54}, "permittivity_at_633_nm": {"ε1": -3.8, "ε2": 11}, "interband_ε2": {"0.5 eV": 70, "0.75 eV": 51, "1 eV": 38, "1.25 eV": 23, "1.5 eV": 15, "2 eV": 10, "3 eV": 7.7, "5 eV": 7.3}, "plasmonic_quality_−ε1/ε2_at_633_nm": 0.35, "colour_CIELAB": {"L*": 75, "a*": 0, "b*": 6, "C*": 6}, "sunlight_absorbed_by_an_opaque_piece_percent": 41, "daylight_through_a_10_nm_film_percent": 39, "width_of_hyperbolic_range_eV": 0.0, "absorption_of_a_small_sphere_in_water_um2_per_um3": {"400 to 700 nm": 26, "700 to 1350 nm": 6.8}, "mean_interband_ε2_from_800_to_2500_nm": 37}, "structure": {"cell": {"a": 3.443, "b": 4.966, "c": 20.371}, "sites": [["Y", "2a", 0, 0, 0], ["Y", "4j", 0.5, 0, 0.3807], ["Sc", "4i", 0, 0, 0.228], ["Cu", "2c", 0.5, 0.5, 0], ["Cu", "4j", 0.5, 0, 0.1223]], "relaxed_in": "r²SCAN", "starting_structure": "a calculated one from the Alexandria database"}, "ground_state": {"method": "r²SCAN", "program": "dft", "energy_above_hull_meV_per_atom": 45, "magnetic_order": "none"}, "notes_on_the_results": {"notes": ["The free electrons' plasma energy is 3.41 eV (3.9 along a, 3.6 along b and 2.6 along c). The plasmon is given for light polarised along a, where the crystal conducts best. That polarisation's ε₁ first rises through zero at 2.75 eV, but with an ε₂ of 7.9 that is too damped to count as a plasmon. The lowest zero that is sharp, or has little loss, is the plasmon at 12.19 eV.", "Up to 8 eV, the mean ε₂ of the transitions between bands has a local peak of 8.9 at 4.3 eV. For light polarised along a, the ε₂ of the transitions between bands is already over 1 at 0.3 eV, the lowest energy that is looked at, so no onset is given. A clear window, in which it stays under 1 just above the plasmon, is looked for only where the plasmon lies under 5 eV.", "At 633 nm, depending on the polarisation, it reflects 52% along a, 53% along b and 51% along c, a contrast of 2 points.", "The absorption of a small sphere of it in water has no strong, clear peak between 0.5 and 5 eV, but rises to 70 μm² per μm³ by 5 eV. The sphere's plasmon needs ε₁ near −3.5 and a small ε₂.", "From 2.75 eV to 3.20 eV, ε₁ is negative for one polarisation and positive for another, and that is the widest of several such stretches. But to count as hyperbolic it has to be larger in size than ε₂ in both, and no such range is 0.05 eV wide. Within that stretch it comes nearest at 2.96 eV, where ε is 0.84 + 8.0i along a, −1.3 + 7.8i along b and 0.07 + 7.5i along c."]}, "run_times": {"this_property": ["r²SCAN single point with independent-particle optics (8 atoms, 400 k-points, 133 bands, k·p interpolation between the k-points): 2.0 min on 4 vCPUs (AMD EPYC)."]}}